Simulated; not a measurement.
{"formula": "Sc2Ni2Sn", "space_group": "P4/mbm", "property": "surface energy and work function", "of": {"face": "(2 0 1)", "termination": "Ni, with Sc at 0.21 Å beneath it as cut"}, "method": {"name": "r²SCAN on a slab", "program": "dft", "known_error": "In our r²SCAN tests, work functions were 0.2 eV too low on average and up to 0.7 (37 faces of 16 crystals), and five elements' mean surface energies within 21% of measurement; compounds' are untested."}, "notes": ["The slab has no spin, so any moment that Ni would take up at the face is left out.", "The surface stress is rough: in our test on one face of a metal, it went from 0.8 to 1.9 N/m with the mesh and the thickness.", "The cut breaks 17.4 Sc–Ni (2.67 to 2.69 Å), 11.6 Sc–Sn (3.12 Å), 8.7 Sc–Sc (3.36 to 3.39 Å), 5.8 Ni–Sn (2.80 Å) and 2.9 Sn–Sn (3.36 Å) bonds per nm², for the two new faces together.", "The slab is bare and stoichiometric. A learned potential (PET-OMat) chose its cut and starting positions, from which r²SCAN relaxed it. A reconstruction may have been missed, and no other thickness was tried.", "The values leave out spin–orbit coupling."], "caution": "The crystal's structure or ground state is in some doubt; see the notes after the results.", "structure": {"cell": {"a": 7.08, "c": 3.356}, "sites": [["Sc", "4g", 0.1693, 0.6693, 0], ["Ni", "4h", 0.3762, 0.8762, 0.5], ["Sn", "2b", 0, 0, 0.5]], "relaxed_in": "r²SCAN", "starting_structure": "a measured one from the Crystallography Open Database", "slab": {"atoms": 50, "thickness_A": 12.2, "surface_cell": {"a": 7.08, "b": 9.76, "gamma": 90.0}}}, "values": {"surface_energy_J_per_m2": 1.34, "work_function_eV": 3.82, "tensile_surface_stress_averaged_over_directions_N_per_m": 1.2, "outer_atoms_move_out_from_slab_middle_A": {"Ni": -0.27}}, "ground_state": {"method": "r²SCAN", "program": "dft", "energy_above_hull_meV_per_atom": 12, "magnetic_order": "none"}, "notes_on_the_results": {"notes": ["The remaining notes are on the crystal's structure and ground state.", "Learned potentials relaxed some other structures of this formula and put them higher, and DFT didn't calculate them, so one may still be lower."]}, "run_times": {"this_property": ["The learned potential PET-OMat, first guess at the structure, which DFT may not use (10 atoms): 10 s on 4 vCPUs (Intel Xeon).", "The learned potential PET-OMat, screening and relaxations of candidate slabs, 3 runs (at most 112 atoms): from 46 s (1 face) to 2.2 min (10 faces) on 16 vCPUs, summing to 4.1 min.", "r²SCAN relaxation in a fixed cell (50 atoms, 24 k-points, cell with vacuum, 6 steps): 6 s on one H100 GPU.", "r²SCAN relaxation in a fixed cell, 4 runs (cell with vacuum): from 42 s (30 atoms, 44 k-points, 4 steps) to 3.2 min (60 atoms, 22 k-points, 5 steps) on 16 vCPUs (AMD EPYC), summing to 6.2 min.", "r²SCAN single point, 3 runs: from 58 s (10 atoms, 1,360 k-points) to 4.7 min (50 atoms, 48 k-points, cell with vacuum) on 4 vCPUs (Intel Xeon 6975P-C), summing to 7.4 min.", "r²SCAN single point, 6 runs: from 27 s (10 atoms, 1,326 k-points) to 3.1 min (60 atoms, 51 k-points, cell with vacuum) on 16 vCPUs, summing to 8.3 min.", "Together these used 5.5 vCPU-hours and 6 s of an H100.", "These runs were for 5 cuts of its faces together."]}}